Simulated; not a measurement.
{"formula": "Ti2CoPt", "space_group": "P4/mmm", "property": "optical response and colour of a metal", "method": {"name": "r²SCAN", "program": "dft", "known_error": "In our tests on 21 metals, its reflectance near 633 nm missed the measured one by 4 percentage points in the median, but by 19 to 28 in copper, TiN and AuAl₂, and in an earlier test by 38 in VN."}, "notes": ["The spectrum is that of independent particles, without local fields or spin–orbit coupling. The free electrons' damping isn't calculated, but taken as 0.1 eV. The transitions between bands are smeared by 0.1 eV, and their lifetimes, which would smooth peaks and dips, are left out.", "A reflectance is a flat surface's at normal incidence, and the colour is that of its mirror reflection in daylight. They and ε are means over polarisations. The film is free-standing and has that mean ε, and the sunlight is AM1.5G. The sphere is far smaller than the wavelength, and a value for a range is a mean over photon energy. The dip is the lowest clear local minimum from 390 to 750 nm, and its place is only rough.", "These are the figures of the magnetic order that is given, and can change much with that order. The plasma energy and colour can be far off if the moments are false.", "The lowest plasmon is taken as the first energy at which ε₁ rises through zero with an ε₂ under 2, or under 5 if that zero is sharp. The strongest peak of energy loss can lie far higher. Over 8 eV ε₁ often grazes zero, so the plasmon can be many eV wide, and another zero could have counted. Its energy hasn't been tested against measurement.", "The remaining notes are on the crystal's structure and ground state.", "r²SCAN puts the magnetic metals Cr, Fe and Co too low in energy beside many of their compounds, so one that has been made can seem unstable, most of all where that element is among its competing phases.", "r²SCAN can give a metal moments that are too large, or that the real one lacks, and can choose the wrong order."], "structure": {"cell": {"a": 2.884, "c": 6.923}, "sites": [["Ti", "2g", 0, 0, 0.2272], ["Co", "1c", 0.5, 0.5, 0], ["Pt", "1d", 0.5, 0.5, 0.5]], "relaxed_in": "r²SCAN", "starting_structure": "a calculated one from the Alexandria database"}, "values": {"unscreened_plasma_energy_of_free_electrons_eV": 3.74, "least_unscreened_plasma_energy_over_polarisations_eV": 2.32, "polarisation_of_plasmon_and_onset": "across c", "lowest_plasmon_eV": 13.61, "interband_onset_eV": null, "reflectance_percent": {"450 nm": 48, "550 nm": 51, "633 nm": 52, "650 nm": 53}, "permittivity_at_633_nm": {"ε1": -0.05, "ε2": 18}, "dip_in_reflectance": {"wavelength_nm": 480, "reflectance_percent": 47}, "interband_ε2": {"0.5 eV": 87, "0.75 eV": 59, "1 eV": 47, "1.25 eV": 36, "1.5 eV": 29, "2 eV": 18, "3 eV": 18, "5 eV": 11}, "plasmonic_quality_−ε1/ε2_at_633_nm": 0.0, "colour_CIELAB": {"L*": 76, "a*": 1, "b*": 2, "C*": 3}, "sunlight_absorbed_by_an_opaque_piece_percent": 41, "daylight_through_a_10_nm_film_percent": 25, "width_of_hyperbolic_range_eV": 0.0, "absorption_of_a_small_sphere_in_water_um2_per_um3": {"400 to 700 nm": 13, "700 to 1350 nm": 4.6}, "mean_interband_ε2_from_800_to_2500_nm": 49}, "ground_state": {"method": "r²SCAN", "program": "dft", "energy_above_hull_meV_per_atom": 81, "magnetic_order": "ferrimagnetic"}, "notes_on_the_results": {"notes": ["The free electrons' plasma energy is 3.74 eV (4.3 across c and 2.3 along c). The plasmon is given for light polarised across c, where the crystal conducts best. That polarisation's ε₁ first rises through zero at 1.96 eV, but with an ε₂ of 20 that is too damped to count as a plasmon. The lowest zero that is sharp, or has little loss, is the plasmon at 13.61 eV.", "For light polarised across c, the ε₂ of the transitions between bands is already over 1 at 0.3 eV, the lowest energy that is looked at, so no onset is given. A clear window, in which it stays under 1 just above the plasmon, is looked for only where the plasmon lies under 5 eV.", "At 633 nm, depending on the polarisation, it reflects 54% across c and 48% along c, a contrast of 6 points.", "The absorption of a small sphere of it in water has no strong, clear peak between 0.5 and 5 eV, but rises to 47 μm² per μm³ by 5 eV. The sphere's plasmon needs ε₁ near −3.5 and a small ε₂.", "From 3.35 eV to 4.21 eV, ε₁ is negative for one polarisation and positive for another, and that is the widest of several such stretches. But to count as hyperbolic it has to be larger in size than ε₂ in both, and no such range is 0.05 eV wide. Within that stretch it comes nearest at 4.01 eV, where ε is −3.1 + 17i across c and 3.0 + 16i along c."]}, "run_times": {"this_property": ["r²SCAN single point with independent-particle optics (4 atoms, 4,096 k-points, 70 bands, k·p interpolation between the k-points, spin-polarised): 3.4 min on 4 vCPUs (AMD EPYC)."]}}